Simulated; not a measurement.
{"formula": "KTl2InCl6", "space_group": "R-3", "property": "electric field gradients and quadrupole couplings", "method": {"name": "r²SCAN+rVV10", "program": "dft", "known_error": "In our tests on 74 crystals, 83 quadrupole couplings of various elements lay typically 10% from the measured ones, and within 25% four times in five, though small ones can be far off."}, "notes": ["The gradients are for atoms at rest. Vzz is the tensor's principal value of largest size. A coupling is the size of eQVzz/h, for the isotope's tabulated quadrupole moment Q (Stone, IAEA, INDC(NDS)-0833, 2021).", "Spin–orbit coupling is left out, which can move the gradients at and beside Tl and In. In our tests it moved some heavy elements' by next to nothing, and Bi's in Bi₂Se₃ by over half.", "We haven't compared a gradient at Tl with measurement, so the known error doesn't cover it.", "The remaining notes are on the crystal's structure and ground state.", "Without spin–orbit coupling, the gap in r²SCAN+rVV10 of a halide of Tl or Pb is typically about 10% too narrow."], "structure": {"cell": {"a": 7.842, "c": 16.782}, "sites": [["K", "3a", 0, 0, 0], ["Tl", "6c", 0, 0, 0.2615], ["In", "3b", 0, 0, 0.5], ["Cl", "18f", 0.048, 0.2824, 0.5872]], "relaxed_in": "r²SCAN+rVV10", "starting_structure": "a calculated one from the Alexandria database"}, "values": {"sites": {"K": {"Vzz_1e21_V_per_m2": 1.6, "asymmetry": 0.0, "isotope": "39K", "quadrupole_coupling_size_MHz": 2.33, "highest_NQR_line_MHz": 1.17}, "Tl": {"Vzz_1e21_V_per_m2": 2.88, "asymmetry": 0.0}, "In": {"Vzz_1e21_V_per_m2": -0.019, "asymmetry": 0.0, "isotope": "115In", "quadrupole_coupling_size_MHz": 0.348, "highest_NQR_line_MHz": 0.058}, "Cl": {"Vzz_1e21_V_per_m2": 9.93, "asymmetry": 0.17, "Vzz_axis": "towards a neighbouring In", "isotope": "35Cl", "quadrupole_coupling_size_MHz": 19.6, "highest_NQR_line_MHz": 9.85}}}, "ground_state": {"method": "r²SCAN+rVV10", "program": "dft", "energy_above_hull_meV_per_atom": 30, "magnetic_order": "none"}, "notes_on_the_results": {"notes": ["By Löwdin's projections, Cl's p orbital along the axis of Vzz holds 1.72 electrons, and the two across it 1.89 each on average. These counts move charge from anions to cations, so they compare only between sites with like neighbours, and to about 0.03 electron. In our tests an imbalance of under 0.2 electron followed the gradient poorly.", "The remaining notes are on the crystal's structure and ground state.", "The crystal's relaxation began in space group R3 with 10 atoms in the primitive cell, and ended within 0.03 Å of the higher symmetry of space group R-3."]}, "run_times": {"this_property": ["r²SCAN+rVV10 single point with electric field gradients (10 atoms, 162 k-points): 49 s on 4 vCPUs (Intel Xeon).", "r²SCAN+rVV10 single point (10 atoms, 162 k-points): 59 s on 4 vCPUs (Intel Xeon).", "Together these used 7.2 vCPU-minutes."]}}